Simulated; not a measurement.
{"formula": "V2Ni9Pt", "space_group": "P4/mmm", "property": "Bader charges", "method": {"name": "r²SCAN, with Bader's analysis of the density", "program": "our DFT code", "known_error": "In our tests on over 100 crystals, our DFT code's and VASP's mean charges of an element differed by 0.01 e in the median, and by about 0.3 e at most, in perchlorates, where our DFT code's match a calculation with all the electrons."}, "notes": ["Sites are numbered by element in the order of the structure's list, and are given only where an element's atoms differ by 0.05 e or more.", "A Bader charge is not an oxidation state: in a salt it's usually smaller, and in an alloy it also counts how the atoms share the space.", "Our own script averages the atoms' charges, and gives any maximum of the density on a bond between two like atoms of a non-metal or metalloid to those atoms.", "Electrons between the atoms, as in an electride, count as an atom's unless the density has a maximum there.", "The values leave out spin–orbit coupling."], "values": {"mean_charges_e": {"V": 1.16, "Ni": -0.18, "Pt": -0.68}, "charges_of_unlike_sites_e": {"Ni1": 0.21, "Ni2": -0.36, "Ni3": -0.33, "Ni4": -0.11}, "mean_basin_volumes_Å3": {"V": 9.0, "Ni": 11.0, "Pt": 16.6}}, "structure": {"cell": {"a": 3.556, "c": 10.594}, "sites": [["V", "2g", 0, 0, 0.3308], ["Ni", "1c", 0.5, 0.5, 0], ["Ni", "2e", 0, 0.5, 0.5], ["Ni", "2h", 0.5, 0.5, 0.339], ["Ni", "4i", 0, 0.5, 0.1786], ["Pt", "1a", 0, 0, 0]], "relaxed_in": "r²SCAN", "starting_structure": "a calculated one from the Alexandria database"}, "ground_state": {"method": "r²SCAN", "program": "our DFT code", "energy_above_hull_meV_per_atom": 49, "magnetic_order": "none"}, "run_times": {"this_property": ["Our DFT code, r²SCAN single point with Bader charges (12 atoms, 726 k-points): 41 s on 4 vCPUs (AMD EPYC)."]}}